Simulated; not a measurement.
{"formula": "MgTi3S6", "space_group": "P-3m1", "property": "relaxed structure and formation energy", "method": {"name": "r²SCAN+rVV10", "program": "dft", "known_error": "On layered crystals in our tests, it missed measured formation enthalpies by 0.08 eV per atom and volumes by 1.9% on average. Its competing phases and elements may have used any of our builds. Put on one zero, their energies agreed within 0.13 meV per atom in nine of ten, but about one magnetic run in fifty ended in another state."}, "notes": ["The hull is built from a list of measured and predicted phases of these elements, in the same method. Most of those were relaxed by a learned potential and then loosely by DFT, which in a few left the potential's cell as it was.", "In our tests the cohesive energies of 22 transition metals missed by 0.4 eV per atom on average, and a compound carries its elements' errors in proportion.", "The states at the Fermi level are averaged over about 0.1 eV.", "A label such as Ti1 counts that element's sites, in the structure's order.", "The formation energy is relative to hcp Mg, ω-Ti (lower in r²SCAN+rVV10 than its usual form) and orthorhombic S₈.", "Without a U, r²SCAN+rVV10 can turn an insulating sulfide or selenide with moments into a metal, as r²SCAN did GaV₄S₈ in our tests, though most such metals had no gap in HSE06 either.", "r²SCAN+rVV10 can give a metal moments that are too large, or that the real one lacks, and can choose the wrong order."], "caution": "Some of these results are doubtful; see the notes after them.", "values": {"formation_energy_eV_per_atom": -1.532, "energy_above_hull_meV_per_atom": 99, "cohesive_energy_eV_per_atom": 5.03, "band_gap_eV": 0.0, "states_at_fermi_level_per_eV_per_atom": 0.29, "unenhanced_sommerfeld_coefficient_mJ_per_K2_per_mol_of_atoms": 0.68, "density_g_per_cm3": 3.24, "volume_Å3_per_atom": 18.46, "magnetic_order": "ferromagnetic", "kind_of_order_is_decided_in_this_method": false, "net_moment_μB_per_formula_unit": 1.93, "dimensions_of_bonding": 2, "is_polar": false, "nearest_neighbours_Å": {"Ti–S": 2.38, "Mg–S": 2.54}, "neighbours": {"Mg": "6 S at 2.54 Å [MgS₆ octahedron, angles 86 to 94°]", "Ti1": "6 S at 2.44 Å [TiS₆ octahedron]", "Ti2": "6 S (3 at 2.38 and 3 at 2.60 Å) [TiS₆ octahedron, angles 84 to 94°]", "S1": "3 Mg at 2.54 Å and 3 Ti at 2.60 Å", "S2": "3 Ti at 2.44 Å", "S3": "3 Ti at 2.38 Å"}, "shortest_distances_of_other_pairs_Å": {"Mg–Ti": 3.2, "Mg–Mg": 3.48, "Ti–Ti": 3.48}, "lowest_mixture_of_other_formulas": [{"formula": "Ti2S3", "space_group": "Cc", "share_of_atoms": 0.417, "formation_energy_eV_per_atom": -1.67, "structure_is_by_analogy": true}, {"formula": "MgTi8S16", "space_group": "P-3m1", "share_of_atoms": 0.417, "formation_energy_eV_per_atom": -1.565, "structure_is_by_analogy": true}, {"formula": "MgS", "space_group": "Fm-3m", "share_of_atoms": 0.167, "formation_energy_eV_per_atom": -1.699, "structure_is_from": "the Materials Project"}], "energy_above_that_mixture_meV_per_atom": 99}, "structure": {"cell": {"a": 3.482, "c": 17.579}, "sites": [["Mg", "1a", 0, 0, 0], ["Ti", "1b", 0, 0, 0.5], ["Ti", "2c", 0, 0, 0.182], ["S", "2d", "1/3", "2/3", 0.0886], ["S", "2d", "1/3", "2/3", 0.4215], ["S", "2d", "1/3", "2/3", 0.7454]], "relaxed_in": "r²SCAN+rVV10", "before_relaxation": {"source": "a calculated one from the Materials Project", "space_group": "P3m1", "cell": {"a": 3.496, "c": 19.148}, "sites": [["Mg", "1a", 0, 0, 0], ["Ti", "1a", 0, 0, 0.1688], ["Ti", "1a", 0, 0, 0.4831], ["Ti", "1a", 0, 0, 0.831], ["S", "1b", "1/3", "2/3", 0.0825], ["S", "1b", "1/3", "2/3", 0.4105], ["S", "1b", "1/3", "2/3", 0.7638], ["S", "1c", "2/3", "1/3", 0.236], ["S", "1c", "2/3", "1/3", 0.5556], ["S", "1c", "2/3", "1/3", 0.9174]]}}, "notes_on_the_results": {"notes": ["DFT reaches this structure both by itself and after a learned potential has taken the relaxation's first steps. No distortion of lower symmetry was looked for, except any that an order of spins or orbitals brings, so the crystal may be unstable against one.", "The crystal's relaxation began in space group P3m1 with 10 atoms in the primitive cell, and ended within 0.03 Å of the higher symmetry of space group P-3m1.", "Through its 6 S, Mg shares faces with 2 Ti, edges with 6 Mg, and corners with 12 Ti. Through its 6 S, Ti1 shares edges with 6 Ti. Through its 6 S, Ti2 shares a face with 1 Mg, edges with 6 Ti, and corners with 6 Mg.", "The strongest bonds, judged by their lengths, form layers, and the shortest contact between those is S–S at 3.56 Å.", "Learned potentials relaxed some other structures of this formula and put them higher, and DFT didn't calculate them, so one may still be lower.", "The magnetic order is undecided, since the lowest states are too close to rank with confidence.", "It has no gap, as the valence and conduction bands overlap, by at least 0.63 eV."]}, "run_times": {"relaxation_and_ground_state": ["The learned potential PET-MAD, first guess at the structure, which DFT may not use (10 atoms): 16 s on 4 vCPUs (AMD EPYC).", "r²SCAN+rVV10 single point, 7 runs (10 atoms): from 8 s (200 k-points, light settings) to 18 s (200 k-points, spin-polarised, light settings) on 4 vCPUs, summing to 1.7 min.", "r²SCAN+rVV10 single point, 12 runs (spin-polarised, light settings): from 6 s (20 atoms, 100 k-points) to 48 s (40 atoms, 72 k-points) on 16 vCPUs (AMD EPYC), summing to 4.3 min.", "r²SCAN+rVV10 relaxation, 14 runs: from 9 s (10 atoms, 144 k-points, spin-polarised, 2 steps) to 3.0 min (40 atoms, 54 k-points, spin-polarised, 13 steps) on 16 vCPUs, summing to 9.1 min.", "r²SCAN+rVV10 single point with band energies, 5 runs (10 atoms, 768 k-points, spin-polarised): from 11 s (bands at 8 k-points) to 29 s (bands at 168 k-points) on 16 vCPUs (AMD EPYC), summing to 93 s.", "Together these used 4.1 vCPU-hours."]}}